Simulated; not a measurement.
{"formula": "K3Na2IrO6", "space_group": "C2/m", "property": "relaxed structure and formation energy", "method": {"name": "r²SCAN", "program": "Our DFT code, and our DFT code for spin–orbit coupling, in r²SCAN's locally collinear form", "known_error": "On oxides and halides in our tests, it missed measured formation enthalpies by 0.07 eV per atom and volumes by 1% on average. Its competing phases and elements may have used any of our builds. Put on one zero, their energies agreed within 0.13 meV per atom in nine of ten, but about one magnetic run in fifty ended in another state."}, "notes": ["A learned potential took the relaxation's first steps, and DFT finished it. No distortion of lower symmetry was looked for, except any that an order of spins or orbitals brings, so the crystal may be unstable against one.", "The hull is built from a list of measured and predicted phases of these elements, in the same method. Most of those were relaxed by a learned potential and then loosely by DFT, which in a few left the potential's cell as it was.", "In our tests the cohesive energies of 22 transition metals missed by 0.4 eV per atom on average, and a compound carries its elements' errors in proportion.", "The states at the Fermi level are averaged over about 0.1 eV.", "A label such as K1 counts that element's sites, in the structure's order.", "The formation energy is relative to bcc K, bcc Na, fcc Ir and O₂ molecules.", "Our list of phases has no other structure of this formula, so none was compared.", "Without a U, r²SCAN can turn an insulating oxide or halide with moments into a metal.", "The magnetic orders were compared without spin–orbit coupling, which is strong on Ir, and can change which is lowest.", "r²SCAN can give a metal moments that are too large, or that the real one lacks, and can choose the wrong order."], "caution": "Some of these results are doubtful; see the notes after them.", "values": {"formation_energy_eV_per_atom": -1.375, "energy_above_hull_meV_per_atom": 11, "cohesive_energy_eV_per_atom": 3.78, "band_gap_eV": 0.0, "states_at_fermi_level_per_eV_per_atom": 0.55, "unenhanced_sommerfeld_coefficient_mJ_per_K2_per_mol_of_atoms": 1.29, "density_g_per_cm3": 4.38, "volume_Å3_per_atom": 14.27, "magnetic_order": "ferromagnetic", "kind_of_order_is_decided_in_this_method": false, "net_moment_μB_per_formula_unit": 2.0, "formation_energy_with_spin_orbit_eV_per_atom": -1.386, "band_gap_with_spin_orbit_eV": 0.0, "states_at_fermi_level_with_spin_orbit_per_eV_per_atom": 0.27, "dimensions_of_bonding": 3, "is_polar": false, "nearest_neighbours_Å": {"Ir–O": 1.92, "Na–O": 2.39, "K–O": 2.56}, "neighbours": {"K1": "6 O (4 at 2.56 and 2 at 2.94 Å)", "K2": "6 O (2 at 2.58, 2 at 2.61 and 2 at 2.86 Å)", "Na": "6 O (2 at 2.39, 2 at 2.41 and 2 at 2.42 Å)", "Ir": "6 O at 1.92 Å [IrO₆ octahedron]", "O1": "1 Ir at 1.92 Å, 2 Na at 2.42 Å and 3 K (2 at 2.61 and 1 at 2.94 Å)", "O2": "1 Ir at 1.92 Å, 2 Na at 2.39 and 2.41 Å and 3 K (1 at 2.56, 1 at 2.58 and 1 at 2.86 Å)"}, "shortest_distances_of_other_pairs_Å": {"K–K": 3.24, "Na–Na": 3.32, "Na–Ir": 3.36, "K–Na": 3.46, "K–Ir": 3.51}, "lowest_mixture_of_other_formulas": [{"formula": "K5IrO6", "space_group": "C2/m", "share_of_atoms": 0.5, "formation_energy_eV_per_atom": -1.35, "structure_is_from": "Alexandria"}, {"formula": "Na4IrO5", "space_group": "P-1", "share_of_atoms": 0.417, "formation_energy_eV_per_atom": -1.471, "structure_is_by_analogy": true}, {"formula": "K2O2", "space_group": "Cmce", "share_of_atoms": 0.083, "formation_energy_eV_per_atom": -1.18, "structure_is_from": "the Materials Project"}], "energy_above_that_mixture_meV_per_atom": 11}, "structure": {"cell": {"a": 5.835, "b": 10.045, "c": 6.154, "beta": 108.27}, "sites": [["K", "2a", 0, 0, 0], ["K", "4g", 0, 0.3222, 0], ["Na", "4h", 0, 0.1654, 0.5], ["Ir", "2d", 0, 0.5, 0.5], ["O", "4i", 0.295, 0, 0.6914], ["O", "8j", 0.1989, 0.364, 0.6855]], "relaxed_in": "r²SCAN", "before_relaxation": {"source": "a calculated one from the Alexandria database", "space_group": "C2/m", "cell": {"a": 5.959, "b": 10.263, "c": 6.236, "beta": 108.63}, "sites": [["K", "2a", 0, 0, 0], ["K", "4g", 0, 0.3251, 0], ["Na", "4h", 0, 0.1661, 0.5], ["Ir", "2d", 0, 0.5, 0.5], ["O", "4i", 0.2958, 0, 0.6896], ["O", "8j", 0.1983, 0.3645, 0.6871]]}}, "notes_on_the_results": {"notes": ["The values with spin–orbit coupling rest on a further run, with no atom moved and the spins started along c. All the others leave it out. In our tests on six compounds, our DFT code and VASP differed by 0.01 eV per atom on average in the coupling's effect on the formation energy. The states vary steeply with energy near the Fermi level, so their average can be far from the density at that level itself.", "Through its 6 O, Na shares edges with 3 Na and 3 Ir. Through its 6 O, Ir shares edges with 6 Na. That count leaves out K.", "The magnetic order is undecided, since the lowest states are too close to rank with confidence.", "With spin–orbit coupling any gap is at most 0.04 eV. Spin–orbit coupling's change in the states at the Fermi level is so large that it may come from a sharp peak in the density of states, and is then unreliable.", "The spins' common axis was held where it started, and another may be lower in energy.", "With spin–orbit coupling, Ir's spin density can point many ways within each atom, and r²SCAN has no unique form for that. The run with it takes the locally collinear form, which follows the spin's direction at each point. The gap and Ir's spin can depend strongly on that choice, and on the code. The projected form, which is our DFT code's default and takes only the spin along one axis, tends to give narrower gaps, and the multicollinear form wider ones. None is known to be the most accurate. We haven't tested this form's energies or densities of states against another code."]}, "run_times": {"relaxation_and_ground_state": ["The learned potential PET-MAD, first guess at the structure, which DFT may not use (12 atoms): 18 s on 4 vCPUs (Intel Xeon).", "Our DFT code, r²SCAN single point, 2 runs (12 atoms): 12 s (63 k-points, spin-polarised) and 18 s (180 k-points, light settings) on 4 vCPUs (Intel Xeon).", "Our DFT code, r²SCAN single point, 16 runs (spin-polarised): from 7 s (12 atoms, 180 k-points, light settings) to 2.1 min (48 atoms, 160 k-points) on 16 vCPUs (Intel Xeon), summing to 8.3 min.", "Our DFT code, r²SCAN relaxation, 2 runs (spin-polarised): 24 s (12 atoms, 240 k-points, 6 steps) and 56 s (24 atoms, 120 k-points, 8 steps) on 16 vCPUs (Intel Xeon).", "Our DFT code, r²SCAN single point with band energies, 2 runs (12 atoms, 640 k-points, spin-polarised): 29 s (bands at 398 k-points) and 30 s (bands at 39 k-points) on 16 vCPUs (Intel Xeon).", "Our DFT code, r²SCAN single point (12 atoms, 5×5×5 k-mesh, with the density of states on a finer mesh, spin-polarised): 3.0 min on 4 vCPUs (Intel Xeon).", "Our DFT code, r²SCAN+SOC single point (12 atoms, 5×5×5 k-mesh, with the density of states on a finer mesh): 9.2 min on 4 vCPUs (Intel Xeon).", "Our DFT code, r²SCAN+SOC single point with band energies (12 atoms, 5×5×5 k-mesh, bands at 17 k-points, with a search for the band edges over many further k-points): 2.7 min on 4 vCPUs (Intel Xeon).", "Together these used 3.9 vCPU-hours."]}}